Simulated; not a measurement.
{"formula": "TaFeCo", "space_group": "Imma", "property": "Bader charges", "method": {"name": "r²SCAN, with Bader's analysis of the density", "program": "our DFT code", "known_error": "In our tests on over 100 crystals, our DFT code's and VASP's mean charges of an element differed by 0.01 e in the median, and by about 0.3 e at most, in perchlorates, where our DFT code's match a calculation with all the electrons."}, "notes": ["A Bader charge is not an oxidation state: in a salt it's usually smaller, and in an alloy it also counts how the atoms share the space.", "Our own script averages the atoms' charges, and gives any maximum of the density on a bond between two like atoms of a non-metal or metalloid to those atoms.", "Electrons between the atoms, as in an electride, count as an atom's unless the density has a maximum there.", "The values leave out spin–orbit coupling.", "The remaining notes are on the crystal's structure and ground state.", "r²SCAN puts the magnetic metals Cr, Fe and Co too low in energy beside many of their compounds, so one that has been made can seem unstable, most of all where that element is among its competing phases.", "r²SCAN can give a metal moments that are too large, or that the real one lacks, and can choose the wrong order."], "caution": "The crystal's structure or ground state is in some doubt; see the notes after the results.", "structure": {"cell": {"a": 4.754, "b": 4.941, "c": 6.674}, "sites": [["Ta", "4e", 0, 0.25, 0.6198], ["Fe", "4c", 0.25, 0.25, 0.25], ["Co", "4a", 0, 0, 0]], "relaxed_in": "r²SCAN", "starting_structure": "a calculated one from the Alexandria database"}, "values": {"mean_charges_e": {"Ta": 0.9, "Fe": -0.27, "Co": -0.63}, "mean_basin_volumes_Å3": {"Ta": 14.8, "Fe": 11.9, "Co": 12.6}}, "ground_state": {"method": "r²SCAN", "program": "our DFT code", "energy_above_hull_meV_per_atom": 87, "magnetic_order": "ferromagnetic", "kind_of_order_is_decided_in_this_method": false}, "notes_on_the_results": {"notes": ["The remaining notes are on the crystal's structure and ground state.", "The magnetic order is undecided, since the lowest states are too close to rank with confidence."]}, "run_times": {"this_property": ["Our DFT code, r²SCAN single point with Bader charges (6 atoms, 1,152 k-points, spin-polarised): 2.2 min on 4 vCPUs (AMD EPYC)."]}}